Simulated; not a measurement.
{"series": "Responses to fields and strains: Al0.67Sc0.33N with 4 X on cation sites, in a cell of 48 formula units, as a film at 0% strain", "what_changes": "the element X", "about": "These values are gathered from the members' own records, and the series may have further members that aren't given here. A pair of members is compared in the methods that have both. The methods disagree on it if two put it in opposite orders, each by more than any stated margin, and it's otherwise too close to tell if one is within that margin. Signs are counted likewise. A percentage is null where the mean size is within the margin. Agreement between methods doesn't show that they're right.", "quantities": [{"quantity": "the wurtzite phase's static permittivity along c", "methods_and_checks": ["DFT, for one domain at 0 K, from structures that the learned potential PET-MAD proposed. Each functional has its own relaxations. Against measurements, the static permittivity of stress-free cells in r²SCAN+rVV10 had errors of −35 to +15% (9 values) in AlN and its alloys."], "members": [{"member": "B", "r²SCAN+rVV10": 16.86, "r²SCAN": 16.5, "PBEsol": 18.37, "LDA": 18.35}, {"member": "Y", "r²SCAN+rVV10": 13.94, "r²SCAN": 13.94, "PBEsol": 15.07, "LDA": 14.87}, {"member": "La", "r²SCAN+rVV10": 15.11, "r²SCAN": 15.14, "PBEsol": 16.21, "LDA": 16.01}, {"member": "Ga", "r²SCAN+rVV10": 13.07, "r²SCAN": 13.04, "PBEsol": 14.01, "LDA": 13.85}], "agreement": {"margin": 0.05, "all methods": {"on_each_member's_sign": {"agree": 4, "disagree": 0}, "on_each_pair's_order": {"agree": 6, "disagree": 0}}, "r²SCAN against r²SCAN+rVV10": {"on_each_member's_sign": {"agree": 4, "disagree": 0}, "on_each_pair's_order": {"agree": 6, "disagree": 0}, "mean_difference": -0.09, "mean_absolute_difference_as_percent_of_the_mean_size": 0.7, "mean_absolute_difference_in_changes_between_members_as_percent_of_their_mean_size": 9.6}, "PBEsol against r²SCAN+rVV10": {"on_each_member's_sign": {"agree": 4, "disagree": 0}, "on_each_pair's_order": {"agree": 6, "disagree": 0}, "mean_difference": 1.17, "mean_absolute_difference_as_percent_of_the_mean_size": 7.9, "mean_absolute_difference_in_changes_between_members_as_percent_of_their_mean_size": 13.9}, "LDA against r²SCAN+rVV10": {"on_each_member's_sign": {"agree": 4, "disagree": 0}, "on_each_pair's_order": {"agree": 6, "disagree": 0}, "mean_difference": 1.03, "mean_absolute_difference_as_percent_of_the_mean_size": 7.0, "mean_absolute_difference_in_changes_between_members_as_percent_of_their_mean_size": 17.2}}}, {"quantity": "the wurtzite phase's e33, in C/m²", "methods_and_checks": ["DFT, for one domain at 0 K, from structures that the learned potential PET-MAD proposed. Each functional has its own relaxations. Against measurements, the constants e of stress-free cells in r²SCAN+rVV10 had errors of −13 to +24% (14 values) in AlN and its alloys."], "members": [{"member": "B", "r²SCAN+rVV10": 2.14, "r²SCAN": 2.04, "PBEsol": 2.34, "LDA": 2.58}, {"member": "Y", "r²SCAN+rVV10": 2.6, "r²SCAN": 2.51, "PBEsol": 2.8, "LDA": 2.94}, {"member": "La", "r²SCAN+rVV10": 2.4, "r²SCAN": 2.32, "PBEsol": 2.55, "LDA": 2.66}, {"member": "Ga", "r²SCAN+rVV10": 2.46, "r²SCAN": 2.35, "PBEsol": 2.59, "LDA": 2.76}], "agreement": {"margin": 0.015, "all methods": {"on_each_member's_sign": {"agree": 4, "disagree": 0}, "on_each_pair's_order": {"agree": 6, "disagree": 0}}, "r²SCAN against r²SCAN+rVV10": {"on_each_member's_sign": {"agree": 4, "disagree": 0}, "on_each_pair's_order": {"agree": 6, "disagree": 0}, "mean_difference": -0.095, "mean_absolute_difference_as_percent_of_the_mean_size": 4.0, "mean_absolute_difference_in_changes_between_members_as_percent_of_their_mean_size": 6.9}, "PBEsol against r²SCAN+rVV10": {"on_each_member's_sign": {"agree": 4, "disagree": 0}, "on_each_pair's_order": {"agree": 6, "disagree": 0}, "mean_difference": 0.17, "mean_absolute_difference_as_percent_of_the_mean_size": 7.1, "mean_absolute_difference_in_changes_between_members_as_percent_of_their_mean_size": 18.1}, "LDA against r²SCAN+rVV10": {"on_each_member's_sign": {"agree": 4, "disagree": 0}, "on_each_pair's_order": {"agree": 6, "disagree": 0}, "mean_difference": 0.335, "mean_absolute_difference_as_percent_of_the_mean_size": 14.0, "mean_absolute_difference_in_changes_between_members_as_percent_of_their_mean_size": 40.3}}}, {"quantity": "the wurtzite phase's d33 with its plane clamped, in pm/V", "methods_and_checks": ["DFT, for one domain at 0 K, from structures that the learned potential PET-MAD proposed. Each functional has its own relaxations. Against measurements, the constants d of stress-free cells in r²SCAN+rVV10 had errors of −22 to +28% (9 values) in AlN and its alloys."], "members": [{"member": "B", "r²SCAN+rVV10": 10.96, "r²SCAN": 10.39, "PBEsol": 13.7, "LDA": 14.57}, {"member": "Y", "r²SCAN+rVV10": 13.34, "r²SCAN": 12.73, "PBEsol": 16.28, "LDA": 16.73}, {"member": "La", "r²SCAN+rVV10": 11.22, "r²SCAN": 10.92, "PBEsol": 13.16, "LDA": 13.11}, {"member": "Ga", "r²SCAN+rVV10": 11.63, "r²SCAN": 10.93, "PBEsol": 13.66, "LDA": 14.43}], "agreement": {"margin": 0.05, "all methods": {"on_each_member's_sign": {"agree": 4, "disagree": 0}, "on_each_pair's_order": {"agree": 3, "disagree": 2, "too_close_to_tell": 1}}, "r²SCAN against r²SCAN+rVV10": {"on_each_member's_sign": {"agree": 4, "disagree": 0}, "on_each_pair's_order": {"agree": 5, "disagree": 0, "too_close_to_tell": 1}, "mean_difference": -0.545, "mean_absolute_difference_as_percent_of_the_mean_size": 4.6, "mean_absolute_difference_in_changes_between_members_as_percent_of_their_mean_size": 16.4}, "PBEsol against r²SCAN+rVV10": {"on_each_member's_sign": {"agree": 4, "disagree": 0}, "on_each_pair's_order": {"agree": 4, "disagree": 1, "too_close_to_tell": 1}, "mean_difference": 2.41, "mean_absolute_difference_as_percent_of_the_mean_size": 20.5, "mean_absolute_difference_in_changes_between_members_as_percent_of_their_mean_size": 49.1}, "LDA against r²SCAN+rVV10": {"on_each_member's_sign": {"agree": 4, "disagree": 0}, "on_each_pair's_order": {"agree": 4, "disagree": 2}, "mean_difference": 2.92, "mean_absolute_difference_as_percent_of_the_mean_size": 24.8, "mean_absolute_difference_in_changes_between_members_as_percent_of_their_mean_size": 76.2}}}, {"quantity": "the wurtzite phase's thickness coupling kt², in %", "methods_and_checks": ["DFT, for one domain at 0 K, from structures that the learned potential PET-MAD proposed. Each functional has its own relaxations. Against measurements, the coupling of stress-free cells in r²SCAN+rVV10 had errors of −4 to +94% (7 values) in AlN and its alloys."], "members": [{"member": "B", "r²SCAN+rVV10": 13.6, "r²SCAN": 12.7, "PBEsol": 16.5, "LDA": 18.8}, {"member": "Y", "r²SCAN+rVV10": 21.9, "r²SCAN": 20.5, "PBEsol": 25.4, "LDA": 27.2}, {"member": "La", "r²SCAN+rVV10": 16.7, "r²SCAN": 15.9, "PBEsol": 18.9, "LDA": 19.7}, {"member": "Ga", "r²SCAN+rVV10": 19.8, "r²SCAN": 18.2, "PBEsol": 22.2, "LDA": 24.6}], "agreement": {"margin": 0.15, "all methods": {"on_each_member's_sign": {"agree": 4, "disagree": 0}, "on_each_pair's_order": {"agree": 6, "disagree": 0}}, "r²SCAN against r²SCAN+rVV10": {"on_each_member's_sign": {"agree": 4, "disagree": 0}, "on_each_pair's_order": {"agree": 6, "disagree": 0}, "mean_difference": -1.17, "mean_absolute_difference_as_percent_of_the_mean_size": 6.5, "mean_absolute_difference_in_changes_between_members_as_percent_of_their_mean_size": 10.4}, "PBEsol against r²SCAN+rVV10": {"on_each_member's_sign": {"agree": 4, "disagree": 0}, "on_each_pair's_order": {"agree": 6, "disagree": 0}, "mean_difference": 2.75, "mean_absolute_difference_as_percent_of_the_mean_size": 15.3, "mean_absolute_difference_in_changes_between_members_as_percent_of_their_mean_size": 15.7}, "LDA against r²SCAN+rVV10": {"on_each_member's_sign": {"agree": 4, "disagree": 0}, "on_each_pair's_order": {"agree": 6, "disagree": 0}, "mean_difference": 4.58, "mean_absolute_difference_as_percent_of_the_mean_size": 25.4, "mean_absolute_difference_in_changes_between_members_as_percent_of_their_mean_size": 26.1}}}, {"quantity": "the wurtzite phase's C33, in GPa", "methods_and_checks": ["DFT, for one domain at 0 K, from structures that the learned potential PET-MAD proposed. Each functional has its own relaxations. Against measurements, the stiffness of stress-free cells in r²SCAN+rVV10 had errors of −16 to +14% (19 values) in AlN and its alloys."], "members": [{"member": "B", "r²SCAN+rVV10": 196.0, "r²SCAN": 197.0, "PBEsol": 171.0, "LDA": 177.0}, {"member": "Y", "r²SCAN+rVV10": 195.0, "r²SCAN": 197.0, "PBEsol": 172.0, "LDA": 176.0}, {"member": "La", "r²SCAN+rVV10": 213.0, "r²SCAN": 213.0, "PBEsol": 193.0, "LDA": 203.0}, {"member": "Ga", "r²SCAN+rVV10": 211.0, "r²SCAN": 215.0, "PBEsol": 189.0, "LDA": 192.0}], "agreement": {"margin": 1.5, "all methods": {"on_each_member's_sign": {"agree": 4, "disagree": 0}, "on_each_pair's_order": {"agree": 4, "disagree": 1, "too_close_to_tell": 1}}, "r²SCAN against r²SCAN+rVV10": {"on_each_member's_sign": {"agree": 4, "disagree": 0}, "on_each_pair's_order": {"agree": 4, "disagree": 1, "too_close_to_tell": 1}, "mean_difference": 1.75, "mean_absolute_difference_as_percent_of_the_mean_size": 0.9, "mean_absolute_difference_in_changes_between_members_as_percent_of_their_mean_size": 18.8}, "PBEsol against r²SCAN+rVV10": {"on_each_member's_sign": {"agree": 4, "disagree": 0}, "on_each_pair's_order": {"agree": 5, "disagree": 0, "too_close_to_tell": 1}, "mean_difference": -22.5, "mean_absolute_difference_as_percent_of_the_mean_size": 11.0, "mean_absolute_difference_in_changes_between_members_as_percent_of_their_mean_size": 23.2}, "LDA against r²SCAN+rVV10": {"on_each_member's_sign": {"agree": 4, "disagree": 0}, "on_each_pair's_order": {"agree": 5, "disagree": 0, "too_close_to_tell": 1}, "mean_difference": -16.8, "mean_absolute_difference_as_percent_of_the_mean_size": 8.2, "mean_absolute_difference_in_changes_between_members_as_percent_of_their_mean_size": 39.1}}}]}